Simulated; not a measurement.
{"formula": "Ba2SrRuO6", "space_group": "I4/m", "property": "surface energy and work function", "of": {"face": "(0 0 1)", "terminations": ["SrRuO4, with O at 1.95 Å beneath it as cut", "O, with 2 Ba at 0.23 Å beneath it as cut"]}, "method": {"name": "r²SCAN on a slab", "program": "dft", "known_error": "In our r²SCAN tests on four faces of Fe and Ni, work functions were 0.25 to 1.0 eV too low, and Fe's mean surface energy matched measurement; other magnets' are untested."}, "notes": ["The slab was started in the crystal's magnetic order, and no other was tried at the face.", "The surface stress is rough: in our test on one face of a metal, it went from 0.8 to 1.9 N/m with the mesh and the thickness.", "The moments are sizes, for each element's outermost atoms, however deep those lie. Each is within a sphere whose radius is about 0.4 of its atom's shortest bond, so a change in that bond at the face changes the value by that alone.", "The cut breaks 22.4 Ba–O (2.77 to 3.34 Å), 2.8 Ru–O (1.95 Å) and 2.8 Sr–O (2.40 Å) bonds per nm², for the two new faces together.", "The slab's two sides differ, so its energy and stress are their means, and any pair of numbers is in the order of the terminations.", "The slab is bare and stoichiometric. A learned potential (PET-OMat) chose its cut and starting positions, from which r²SCAN relaxed it, with its middle held. A reconstruction may have been missed, and no other thickness was tried.", "The remaining notes are on the crystal's structure and ground state.", "Without a U, r²SCAN can turn an insulating oxide or halide with moments into a metal.", "r²SCAN can give a metal moments that are too large, or that the real one lacks, and can choose the wrong order."], "caution": "The crystal's structure or ground state is in some doubt; see the notes after the results.", "values": {"mean_surface_energy_J_per_m2": 0.88, "work_function_eV": [3.82, 3.64], "mean_tensile_surface_stress_averaged_over_directions_N_per_m": 0.6, "outer_atoms_move_out_from_slab_middle_A": [{"Sr": 0.2, "O": -0.13, "Ru": -0.24}, {"O": -0.02}], "moment_within_spheres_of_topmost_atoms_μB": [{"Ru": 0.9}, {"Ru": 1.22}], "their_moment_within_spheres_in_the_crystal_μB": [{"Ru": 1.07}, {"Ru": 1.07}]}, "structure": {"cell": {"a": 5.974, "c": 8.695}, "sites": [["Ba", "4d", 0, 0.5, 0.25], ["Sr", "2a", 0, 0, 0], ["Ru", "2b", 0, 0, 0.5], ["O", "4e", 0, 0, 0.276], ["O", "8h", 0.2307, 0.3293, 0]], "relaxed_in": "r²SCAN", "starting_structure": "a guess, made by putting other elements into another crystal's structure, and relaxing or resizing it with learned potentials", "slab": {"atoms": 30, "thickness_A": 13.0, "surface_cell": {"a": 5.97, "b": 5.97, "gamma": 90.0}}}, "ground_state": {"method": "r²SCAN", "program": "dft", "energy_above_hull_meV_per_atom": 2, "magnetic_order": "ferromagnetic", "kind_of_order_is_decided_in_this_method": false}, "notes_on_the_results": {"notes": ["The remaining notes are on the crystal's structure and ground state.", "The magnetic order is undecided, since the lowest states are too close to rank with confidence.", "The Ru ions lie on a symmetry axis and, by a rough count from the net moment, may have their d level partly filled. Uniform strains that split it led to no clearly lower state, but no run started from a Jahn–Teller distortion that alternates from ion to ion. So r²SCAN could have missed a gap that needs such a distortion, or an order of the orbitals or charges.", "The ground state leaves out spin–orbit coupling, which is strong on Ru, and can change or remove the moments, and with them the order and any gap."]}, "run_times": {"this_property": ["The learned potential PET-OMat, first guess at the structure, which DFT may not use (10 atoms): 10 s on 4 vCPUs (AMD EPYC).", "The learned potential PET-OMat, screening and relaxations of candidate slabs, 3 runs (at most 96 atoms): from 72 s (1 face) to 6.1 min (12 faces) on 16 vCPUs (AMD EPYC), summing to 9.2 min.", "r²SCAN relaxation in a fixed cell, 5 runs (spin-polarised, cell with vacuum): from 59 s (30 atoms, 49 k-points, 5 steps) to 6.7 min (60 atoms, 28 k-points, 7 steps) on 16 vCPUs, summing to 15 min.", "r²SCAN single point, 10 runs (spin-polarised): from 56 s (10 atoms, 1,500 k-points) to 6.3 min (60 atoms, 60 k-points, cell with vacuum) on 16 vCPUs (AMD EPYC), summing to 24 min.", "Together these used 13 vCPU-hours.", "These runs were for 5 cuts of its faces together."]}}